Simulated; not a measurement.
{"formula": "Y2Au3Zn", "space_group": "Fmmm", "property": "plasma frequency and Fermi velocity", "method": {"name": "r²SCAN", "program": "The DFT code and BoltzTraP2 26.3.1", "known_error": "In our tests on 28 metals, its plasma frequencies missed the measured ones by 13% in the median and were mostly too high, most of all in the magnets Fe and FeSn, at 1.7 and 2.6 times the measured."}, "notes": ["BoltzTraP2 interpolated the bands from 1045 irreducible k-points. The sums over the Fermi surface are at 300 K, without spin–orbit coupling. The plasma frequency is Drude's, unscreened. All electrons are taken to have one mean free path λ, which isn't calculated. Correlations that make electrons heavier are left out."], "values": {"plasma_frequency_eV": 4.62, "rms_fermi_velocity_1e5_m_per_s": 5.11, "resistivity_times_mean_free_path_1e-16_ohm_m2": 13.3, "lowest_plasma_frequency_eV": 4.05, "highest_plasma_frequency_eV": 5.05, "resistivity_times_mean_free_path_along_best_axis_1e-16_ohm_m2": 12.1, "resistivity_times_mean_free_path_along_worst_axis_1e-16_ohm_m2": 16.1}, "structure": {"cell": {"a": 6.915, "b": 9.191, "c": 15.906}, "sites": [["Y", "8f", 0.25, 0.25, 0.25], ["Y", "8g", 0.2468, 0, 0], ["Au", "8i", 0, 0, 0.1723], ["Au", "16m", 0, 0.2394, 0.4136], ["Zn", "8i", 0, 0, 0.3329]], "relaxed_in": "r²SCAN", "starting_structure": "a calculated one from the Alexandria database"}, "ground_state": {"method": "r²SCAN", "program": "dft", "energy_above_hull_meV_per_atom": 36, "magnetic_order": "none"}, "notes_on_the_results": {"notes": ["The plasma frequency is 5.05 eV along c, 4.69 along b and 4.05 along a, with a root mean square of 4.62. On their own k-mesh, these sums have 0.66 states per eV and atom at the Fermi level.", "The resistivity times λ is 12.1 × 10⁻¹⁶ Ω m² along b, 12.3 along c and 16.1 along a, with a harmonic mean of 13.3."]}, "run_times": {"this_property": ["r²SCAN single point with band energies, 8 runs (12 atoms, 189 k-points): from 11 s (bands at 66 k-points) to 95 s (bands at 320 k-points) on 16 vCPUs, summing to 5.5 min.", "BoltzTraP2, band interpolation and Boltzmann transport, 4 runs (12 atoms): from 6 s (8 bands, 66 irreducible k-points) to 15 s (9 bands, 1,045 irreducible k-points) on 4 vCPUs (AMD EPYC), summing to 36 s.", "Together these used 91 vCPU-minutes."]}}